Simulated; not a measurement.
{"formula": "CuHgSeBr", "space_group": "Pmma", "property": "point defect", "of": {"defect": "interstitial H"}, "method": {"name": "HSE06 supercell at one k-point, with the atoms held where r²SCAN+rVV10 left them after a search in PBEsol, and corrected for its size", "program": "VASP 6.6.1, with our DFT code for the band gap and the permittivities, and pydefect 0.10.1 for the correction", "known_error": "Hydrogen's levels were 0.09 eV from measured ones on average in eight semiconductors."}, "notes": ["Charges from +1 to −1 were calculated, in a supercell of 48 atoms whose images lie 9.6 Å apart. There, at one mean-value k-point, away from Γ, VASP relaxed 14 defect structures with PBEsol, and then, with r²SCAN+rVV10, the best at each charge that the defect held. A relaxation stops, often at its first step in the second functional, once it is predicted to gain under 4 meV more in the first or 8 meV in the second, and that gain is counted. One that runs out of steps may have up to 50 meV left. The size correction (after Kumagai and Oba) uses a static permittivity of 9.1 to 13.5 by axis.", "VASP then ran HSE06 on three of the defect's structures and on the perfect cell, with the atoms held. Those are the states that were stable in r²SCAN or might become so, and the hybrid hasn't tested any other charge. The valence-band top is the perfect cell's highest level, moved by r²SCAN's step from its k-point to the true top, and the gap of 1.8 eV is HSE06's by our DFT code. These values leave out spin–orbit coupling, which hardly changes the ground state's gap.", "Only its likeliest places were calculated, so a lower one may have been missed. Only the nearest neighbours are listed, so longer bonds may be left out.", "The remaining notes are on the crystal's structure and ground state.", "r²SCAN binds monovalent Cu in halides too weakly against divalent Cu and the metal, by 0.3 to 0.5 eV for each Cu atom in our tests against measurement. So it makes the real CuCl, CuBr and CuI unstable, and halides with less Cu too stable.", "r²SCAN+rVV10 puts Cu's and Ag's filled d levels too high, so such a compound's gap is typically 0.6 to 1.1 eV too narrow, and can close."], "values": {"host_band_gap_eV": 1.82, "stable_charges": [1, 0, -1], "transition_levels": [{"charges": "+1/0", "above_valence_band_eV": 0.64, "below_conduction_band_eV": 1.17}, {"charges": "0/-1", "above_valence_band_eV": 1.12, "below_conduction_band_eV": 0.7}]}, "structure": {"cell": {"a": 9.883, "b": 4.264, "c": 9.631}, "sites": [["Cu", "4i", 0.1109, 0, 0.279], ["Hg", "2b", 0, 0.5, 0], ["Hg", "2f", 0.25, 0.5, 0.7152], ["Se", "4j", -0.004, 0.5, 0.7399], ["Br", "2e", 0.25, 0, 0.0486], ["Br", "2e", 0.25, 0, 0.4878]], "relaxed_in": "r²SCAN+rVV10", "starting_structure": "a measured one from the Crystallography Open Database"}, "ground_state": {"method": "r²SCAN+rVV10", "program": "our DFT code", "energy_above_hull_meV_per_atom": 23, "magnetic_order": "none"}, "notes_on_the_results": {"notes": ["As the Fermi level rises through the gap, the defect's charge goes from +1 to 0, then −1. (+1/0) lies 0.64 eV above the valence-band top and 1.17 eV below the conduction-band bottom. (0/−1) lies 1.12 eV above the valence-band top and 0.70 eV below the conduction-band bottom.", "Counting from the valence-band top, the study from r²SCAN+rVV10's energies, in the same gap, has (+1/0) at 0.45 eV; (0/−1) at 1.26 eV.", "At a charge of +1, it has 1 Br at 1.65 Å and 1 Cu at 1.74 Å. At a charge of 0, with one unpaired electron and 60% of the atoms' spin on two Cu and one H, it has 2 Cu at 1.58 Å, and 2 Cu atoms have moved 1.1 Å towards it. At a charge of −1, it has 2 Cu at 1.59 Å, and 2 Cu atoms have moved 1.1 Å towards it."]}, "run_times": {"this_property": ["Our DFT code, r²SCAN single point, 2 runs (16 atoms): 16 s (24 k-points) and 31 s (108 k-points) on 4 vCPUs (AMD EPYC).", "Our DFT code, r²SCAN single point with band energies (16 atoms, 72 k-points, bands at 81 k-points): 34 s on 16 vCPUs (AMD EPYC).", "Our DFT code, r²SCAN single point with band energies (16 atoms, 72 k-points, bands at 4 k-points): 26 s on 4 vCPUs (AMD EPYC).", "Our DFT code, HSE06 single point with band energies (16 atoms, 63 k-points, bands at 2 k-points): 2.1 min on 32 vCPUs (AMD EPYC).", "Our DFT code, r²SCAN single point with band energies (16 atoms, 63 k-points, bands at 4 k-points): 15 s on 4 vCPUs (AMD EPYC).", "Our DFT code, r²SCAN DFPT Γ-point phonons, permittivity and Born charges with their ground state (16 atoms, 72 k-points, further k-points of its own for the field's response): 3.1 min on 16 vCPUs (AMD EPYC).", "pydefect, finite-size charge corrections, 16 runs: 2 to 3 s each on 4 vCPUs (AMD EPYC), summing to 38 s.", "Its runs, timed or not, include those on the perfect crystal, and the semilocal search for the defect's structures."]}}